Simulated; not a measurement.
{"formula": "Sr4YIn5", "space_group": "P4/mmm", "property": "orbital make-up of the electronic states", "method": {"name": "r²SCAN, with Löwdin's projections of the states", "program": "our DFT code", "known_error": "In our tests on 61 crystals, our DFT code and VASP agreed within 0.05 eV on a centre and 1 point on a share nine times in ten, but another choice of orbitals often changes a share by 10 to 60% of itself, and typically moves a centre by 0.1 eV, or by 0.3 for an early metal's d and 0.7 for a metal's p."}, "notes": ["Our DFT code projects the states on free atoms' orbitals, made orthogonal by Löwdin's method, and our own script averages over energy, so counts and shares are approximate.", "A shell's centre is the mean energy of the middle 80% of its filled states, over all its element's atoms, and its marks are the means around their 10% and 90% points. Its count includes its share of the bonds, so a formally empty shell has one too.", "Energies are from the Fermi level, and states are counted down to −17 eV. A shell may have gaps between its marks, so its centre is a mean and needn't be a level. Weight in a distant band can pull a mark far out, and the centre too.", "Densities of states are of both spins, and are converged to about 5%, except beside narrow peaks and in dips. Those at the Fermi level are averaged over about 0.1 eV, so beside a steep edge they take in its tail.", "The rest of the states lies in shells that aren't named, such as most elements' outer s, or in no orbital, as between the atoms. Most metals' empty p shells aren't projected on, so their neighbours' counts and shares take in part of that weight.", "The empty d shell of Sr is projected on for the shares, and not for the counts.", "The d shells of Sr and Y are wide enough to take in part of the neighbours' states, so their weight in the filled states and at the Fermi level can be too high.", "These states are calculated without spin–orbit coupling, which would split In 5p."], "structure": {"cell": {"a": 3.973, "c": 20.177}, "sites": [["Sr", "2g", 0, 0, 0.1907], ["Sr", "2g", 0, 0, 0.397], ["Y", "1a", 0, 0, 0], ["In", "1d", 0.5, 0.5, 0.5], ["In", "2h", 0.5, 0.5, 0.0833], ["In", "2h", 0.5, 0.5, 0.2946]], "relaxed_in": "r²SCAN", "starting_structure": "a calculated one from the Alexandria database"}, "values": {"filled_shells": {"Y 4d": {"electrons_per_atom": 2.0, "centre_eV": -1.96, "lower_mark_eV": -5.4, "upper_mark_eV": -0.3}, "In 5s": {"electrons_per_atom": 1.5, "centre_eV": -5.27, "lower_mark_eV": -6.5, "upper_mark_eV": -2.9}, "In 5p": {"electrons_per_atom": 2.6, "centre_eV": -1.39, "lower_mark_eV": -3.8, "upper_mark_eV": -0.3}}, "states_at_the_fermi_level_per_eV_per_atom": 0.49, "mean_states_per_eV_per_atom_in_ranges_from_the_fermi_level": {"−1.5 to 0 eV": 0.69, "−0.3 to 0 eV": 0.55, "0 to 0.3 eV": 0.47, "0 to 1.5 eV": 0.63}, "shares_at_the_fermi_level_percent": {"In 5p": 48, "Sr 4d": 28, "Y 4d": 15, "In 5s": 5, "the rest": 4}, "states_at_the_fermi_level_per_eV_per_atom_of_its_element": {"Sr 4d": 0.35, "Y 4d": 0.74, "In 5s": 0.046, "In 5p": 0.48}}, "ground_state": {"method": "r²SCAN", "program": "our DFT code", "energy_above_hull_meV_per_atom": 24, "magnetic_order": "none"}, "notes_on_the_results": {"notes": ["Within 1.5 eV of the Fermi level the density of states, per eV and atom and averaged over about 0.1 eV, is highest (1.00) at −1.40 eV. It stays above half of that from −1.98 to −0.03 eV, which reaches beyond those 1.5 eV. Within 1.5 eV of the Fermi level it is lowest (0.46) at +0.15 eV."]}, "run_times": {"this_property": ["Our DFT code, r²SCAN single point with density of states, 2 runs (10 atoms, 243 k-points, 1,156-point k-mesh for the density of states): 23 s each on 16 vCPUs (AMD EPYC).", "Of these, the runs added for the analysis of the shells (methods run: r²SCAN) used 6.1 vCPU-minutes.", "Of these, the runs added for the analysis of the Fermi level (methods run: r²SCAN) used 6.1 vCPU-minutes.", "A calculation may also rest on runs that weren't added for it."]}}